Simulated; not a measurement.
{"title": "Ordered monolayers of R–OH (R = octadecyl) on bare monoclinic WO₃(001)", "method": "Plane-wave PAW DFT in VASP 6.6.1, at 0 K with no vibrations. rev-vdW-DF2 relaxed the structures, and r²SCAN+rVV10, optB88-vdW and BEEF-vdW are single points on those. The three vdW-DFs use VASP's recommended PAW datasets at 500 eV, and r²SCAN+rVV10 harder ones at 600 eV. The single points have real-space projectors, a dipole correction and on a metal a finer mesh of k-points than the relaxations. Smearing is Gaussian, of 0.15 eV on a metal and otherwise 0.03, and energies are extrapolated to none. At each density, rigid molecules with extended chains were packed from random starts, the learned potential PET-MAD-S with D3 relaxed and varied the best of those, and DFT relaxed the lowest few. The free molecule is the lowest of up to four conformers, with its chain extended. A second search on the potential began from the lowest arrangements of the heads and their protons that it had found with ethyl tails.", "known_errors": "This kind of calculation missed our marks against measured monolayers, each of which was compared at its measured density, or else at the one with the lowest energy per molecule. For 33 layers the change of work function was off by 0.5 to 0.6 eV (69 to 87%, by the functional), mostly too negative, which is about as poor as guessing one value. Only 8 of those were measured from a clean face, and there rev-vdW-DF2 was off by 0.4 eV (56%). The tilts of 22 were off by 23° (109%), mostly too large. The thicknesses of 13 were off by 18%, and the densities of 18 by 19%, both mostly too small. The energies are unchecked. A second, harder search of 55 random layers found a packing over 0.1 eV lower for 3 of them, by up to 0.3 eV (16%). It moved their changes of work function, which depend strongly on the packing, by about 0.14 eV (12%) on average, and by up to 1.6 eV. Finer k-points moved 16 layers' energies by at most 0.02 eV (0.3% on average). The layer is a perfect crystal with at most three molecules in its cell, on a flat face. So small a cell can space the heads unevenly, which overstates a layer's crowding. A real layer has disordered chains, domains and pinholes, and may rebuild the face, as thiolates do on Cu, Ag and Au by binding adatoms. The search started from the stated form of the head, with acidic protons free to move, so another form may be lower. No barrier to forming the layer, or to its falling apart, was calculated. The energies leave out the entropy that a gas loses on binding, and any solvent, so they don't by themselves say which density forms. ", "face": {"name": "bare monoclinic WO₃(001)", "made": "The slab was cut from the bulk crystal, with 4 layers of octahedra, of which the lowest 2 are held. Half of the outer W keep their upright O. Its back is bare and relaxed. It keeps the lattice constants of r²SCAN+rVV10, and was relaxed again in each layer's own cell.", "caveat": "The crystal's relaxed lattice is up to 2.5% from the measured one (Acta Cryst. B 25, 1420), and the slab's W planes lie 3 to 4% further apart than in that relaxed crystal."}, "molecule": {"formula": "C₁₈H₃₈O", "smiles": "OCCCCCCCCCCCCCCCCCC", "R": "octadecyl"}, "equation": "R–OH → RO* + H*", "notation": "* marks what is on the face, and a negative energy is downhill from the clean face and the gas. The H* is on one of the face's anions. A tilt is from the face's normal, and the thickness runs from the clean face's highest atom to each molecule's highest, both other than H, and is averaged over the cell's molecules. The change of work function is that of the vacuum level over the face, against that under the slab. It leaves out band bending.", "layers": [{"molecules_per_nm²": 3.69, "area_per_molecule_Å²": 27.1, "molecules_in_the_cell": 2, "k_points": "2×2", "energy_of_the_equation_per_molecule_eV": {"rev-vdW-DF2": -2.66, "r²SCAN+rVV10": -2.76, "optB88-vdW": -3.36, "BEEF-vdW": -2.01}, "energy_per_area_in_rev-vdW-DF2_eV_per_nm²": -9.8, "change_of_work_function_eV": {"rev-vdW-DF2": -1.8, "r²SCAN+rVV10": -1.81, "optB88-vdW": -1.81, "BEEF-vdW": -1.79}, "tilt_of_each_tail_degrees": [49, 49], "thickness_Å": 14.8, "gauche_bonds_within_the_cell's_tails": 0, "each_molecule's_bonds_to_the_face_Å": ["O–W 2.28", "O–W 2.28"], "packings_relaxed_with_the_potential": 446, "DFT's_other_packings_above_it_eV_per_molecule": [0.04, 0.38], "doubts": ["Some of these results are doubtful; see the notes after them."], "notes_on_the_results": {"doubts": ["Protons moved as it relaxed. In each cell the molecules have given none to the face, where by the equation they give 2. The values are of the relaxed structure."]}}, {"molecules_per_nm²": 1.84, "area_per_molecule_Å²": 54.2, "molecules_in_the_cell": 1, "k_points": "2×2", "energy_of_the_equation_per_molecule_eV": {"rev-vdW-DF2": -2.53, "r²SCAN+rVV10": -2.63, "optB88-vdW": -3.18, "BEEF-vdW": -1.9}, "energy_per_area_in_rev-vdW-DF2_eV_per_nm²": -4.7, "change_of_work_function_eV": {"rev-vdW-DF2": -1.19, "r²SCAN+rVV10": -1.19, "optB88-vdW": -1.19, "BEEF-vdW": -1.17}, "tilt_of_each_tail_degrees": [71], "thickness_Å": 7.9, "gauche_bonds_within_the_cell's_tails": 0, "each_molecule's_bonds_to_the_face_Å": ["O–W 2.26"], "packings_relaxed_with_the_potential": 238, "DFT's_other_packings_above_it_eV_per_molecule": [0.0, 0.09], "doubts": ["Some of these results are doubtful; see the notes after them."], "notes_on_the_results": {"doubts": ["Protons moved as it relaxed. In each cell the molecules have given none to the face, where by the equation they give 1. The values are of the relaxed structure."]}}], "between_the_densities": {"molecules_per_nm²_with_the_lowest_energy_per_molecule": {"rev-vdW-DF2": 3.69, "r²SCAN+rVV10": 3.69, "optB88-vdW": 3.69, "BEEF-vdW": 3.69}, "one_density_is_within_0.05_eV_of_the_lowest_in_every_method": true, "energy_of_each_added_molecule_eV": {"from 1.84 to 3.69 per nm²": {"rev-vdW-DF2": -2.8, "r²SCAN+rVV10": -2.9, "optB88-vdW": -3.5, "BEEF-vdW": -2.1}}, "note": "An added molecule's energy is a small difference between two layers, which magnifies their errors several times."}, "structure_of_one_layer": {"molecules_per_nm²": 3.69, "cell_Å": [[5.187, 5.208, 0.0], [-5.229, 5.208, 0.0], [0.0, 0.0, 60.0]], "atoms_Å": ["O -0.80 6.32 1.00 held", "O -1.10 1.44 1.01 held", "O 2.88 4.85 2.70 held", "O -2.56 7.49 2.78 held", "O -4.86 5.13 2.78 held", "W 4.05 6.33 2.66 held", "W -1.08 6.26 2.66 held", "O -2.29 4.81 2.75 held", "O 0.05 7.77 3.19 held", "W -3.74 3.76 3.41 held", "W 1.56 3.66 3.41 held", "O 0.37 5.11 3.17 held", "O 2.63 7.51 3.17 held", "O 0.11 2.53 3.24 held", "O 4.07 5.95 4.96 held", "O -1.42 6.23 4.98 held", "O 1.92 3.69 5.10 held", "O -3.69 4.07 5.10 held", "O 0.40 7.39 6.67 held", "O -2.21 2.54 6.73 held", "O 0.05 4.71 6.72 held", "W -1.01 6.20 6.66 held", "W -1.07 1.10 6.66 held", "O 0.46 2.13 6.73 held", "O 2.63 5.15 7.22 held", "W 1.60 3.62 7.29 held", "W -3.71 3.69 7.29 held", "O -0.02 9.96 7.22 held", "O -2.19 7.70 7.23 held", "O -2.53 5.11 7.28 held", "O -0.68 6.24 8.86 held", "O -0.98 1.37 8.87 held", "O 1.48 8.46 9.00", "O 1.19 3.57 9.01", "O 3.11 4.63 10.51", "O -2.56 7.24 10.63", "O -4.65 5.12 10.69", "W 4.19 6.15 10.59", "W -1.04 6.16 10.59", "O -2.05 4.59 10.59", "O 0.01 7.73 11.16", "W 1.57 8.75 11.16", "W 1.58 3.57 11.16", "O 0.54 5.14 11.11", "O 2.65 7.22 11.07", "O 0.08 2.47 11.22", "O 4.10 5.78 12.74", "O -1.37 6.04 12.76", "O 2.05 3.60 12.87", "O -3.43 3.87 12.89", "O 0.60 7.15 14.36", "O -1.97 2.39 14.67", "O 0.16 4.51 14.52", "W -0.89 6.07 14.47", "W 4.34 6.07 14.48", "O 0.67 1.91 14.41", "O 2.77 5.04 15.16", "W 1.73 3.50 15.04", "W 1.70 8.69 15.05", "O 0.11 9.71 14.85", "O -1.98 7.59 14.99", "O -2.39 4.98 15.21", "O 1.43 8.22 16.72", "O 1.25 3.23 16.71", "O -0.32 6.19 16.67", "C -1.26 6.28 17.78", "C -1.46 4.91 18.42", "C -2.51 4.99 19.53", "C -2.92 3.63 20.09", "C -3.93 3.73 21.24", "C -4.45 2.38 21.73", "C -5.44 2.52 22.89", "C -6.00 1.18 23.39", "C -6.98 1.35 24.54", "C -7.56 0.03 25.06", "C -8.54 0.22 26.22", "C -9.15 -1.08 26.74", "C -10.12 -0.87 27.89", "C -10.74 -2.17 28.42", "C -11.72 -1.94 29.57", "C -12.35 -3.23 30.10", "C -13.35 -3.00 31.24", "C -13.98 -4.29 31.75", "H -2.21 6.68 17.40", "H -0.84 7.00 18.51", "H -1.80 4.21 17.64", "H -0.50 4.54 18.81", "H -3.42 5.50 19.14", "H -2.14 5.63 20.35", "H -3.36 3.02 19.27", "H -2.03 3.08 20.44", "H -4.78 4.36 20.92", "H -3.46 4.27 22.08", "H -4.94 1.85 20.89", "H -3.60 1.74 22.04", "H -4.94 3.04 23.73", "H -6.28 3.17 22.58", "H -5.16 0.53 23.70", "H -6.50 0.66 22.55", "H -7.81 2.02 24.23", "H -6.48 1.88 25.38", "H -8.07 -0.50 24.23", "H -6.74 -0.63 25.38", "H -9.36 0.90 25.90", "H -8.03 0.74 27.05", "H -9.66 -1.60 25.91", "H -8.33 -1.76 27.06", "H -9.60 -0.35 28.72", "H -10.93 -0.19 27.57", "H -9.93 -2.85 28.75", "H -11.26 -2.69 27.59", "H -11.20 -1.43 30.40", "H -12.52 -1.25 29.24", "H -12.86 -3.76 29.27", "H -11.55 -3.92 30.45", "H -12.84 -2.47 32.07", "H -14.14 -2.31 30.89", "H -14.50 -4.83 30.94", "H -14.71 -4.10 32.55", "H -13.21 -4.97 32.16", "O 4.77 6.37 16.69", "C 3.86 6.33 17.83", "C 3.74 4.93 18.41", "C 2.72 4.96 19.55", "C 2.31 3.58 20.08", "C 1.31 3.69 21.23", "C 0.77 2.35 21.72", "C -0.22 2.50 22.88", "C -0.79 1.18 23.39", "C -1.77 1.35 24.55", "C -2.36 0.04 25.06", "C -3.34 0.23 26.22", "C -3.94 -1.07 26.73", "C -4.92 -0.86 27.89", "C -5.55 -2.16 28.40", "C -6.52 -1.94 29.57", "C -7.14 -3.23 30.09", "C -8.09 -3.02 31.27", "C -8.68 -4.32 31.80", "H 2.88 6.70 17.51", "H 4.26 7.03 18.58", "H 3.40 4.24 17.62", "H 4.72 4.57 18.76", "H 1.80 5.48 19.19", "H 3.11 5.57 20.38", "H 1.86 3.00 19.25", "H 3.20 3.03 20.41", "H 0.46 4.34 20.92", "H 1.79 4.22 22.08", "H 0.27 1.83 20.88", "H 1.61 1.70 22.03", "H 0.29 3.03 23.72", "H -1.05 3.17 22.58", "H 0.04 0.52 23.71", "H -1.29 0.65 22.55", "H -2.60 2.02 24.23", "H -1.26 1.88 25.38", "H -2.87 -0.49 24.23", "H -1.53 -0.63 25.38", "H -4.15 0.91 25.90", "H -2.82 0.75 27.05", "H -4.46 -1.59 25.90", "H -3.13 -1.76 27.05", "H -4.39 -0.36 28.72", "H -5.72 -0.17 27.57", "H -4.75 -2.86 28.71", "H -6.08 -2.66 27.57", "H -5.98 -1.43 30.39", "H -7.32 -1.24 29.25", "H -7.69 -3.74 29.26", "H -6.34 -3.94 30.38", "H -7.54 -2.51 32.08", "H -8.90 -2.33 30.96", "H -9.25 -4.85 31.01", "H -9.37 -4.15 32.64", "H -7.89 -5.01 32.14", "H 0.36 6.92 16.78", "H 0.21 1.94 16.80"]}, "run_times": ["rev-vdW-DF2 relaxation of a molecule in VASP, with the learned potential PET-MAD-S choosing the steps, 2 runs (57 atoms): 377 to 434 s each on 32 vCPUs (AMD EPYC).", "single points of a molecule in VASP, in rev-vdW-DF2, optB88-vdW, BEEF-vdW (57 atoms): 462 s on 32 vCPUs (AMD EPYC).", "single points of a molecule in VASP, in r²SCAN+rVV10 (57 atoms): 810 s on 32 vCPUs (AMD EPYC).", "search over packings with the learned potential PET-MAD-S and D3, 6 runs (82 to 178 atoms): 762 to 3,150 s each on 32 vCPUs (AMD EPYC, Intel Xeon).", "rev-vdW-DF2 relaxation in VASP, with the learned potential PET-MAD-S choosing the steps, 9 runs (64 to 178 atoms): 1,285 to 19,707 s each on 32 vCPUs (AMD EPYC, Intel Xeon).", "single points in VASP, in rev-vdW-DF2, optB88-vdW, BEEF-vdW, 3 runs (64 to 178 atoms): 644 to 1,228 s each on 32 vCPUs (AMD EPYC, Intel Xeon).", "single points in VASP, in r²SCAN+rVV10, 3 runs (64 to 178 atoms): 1,117 to 2,008 s each on 32 vCPUs (AMD EPYC, Intel Xeon).", "single points in VASP, in rev-vdW-DF2, with spin, 2 runs (121 to 178 atoms): 763 to 849 s each on 32 vCPUs (AMD EPYC).", "search over packings with the learned potential PET-MAD-S and D3, 6 runs (73 to 121 atoms): 398 to 1,198 s each on 16 vCPUs (AMD EPYC)."]}